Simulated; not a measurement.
{"title": "Infrared bands before and after a step.", "sort": "dissociative adsorption", "process": "epitaxy on Si from the vapour, or its doping, pretreatment or contamination", "equation": "SiH₂Cl₂(g) → SiHCl₂* + H*", "surface": "Each dangling bond bears H, except at the reacting site. The site is two bonded surface atoms (Ge and Ge), which are bare. What it costs to uncover a site isn't counted. In the equation, * marks a group on the surface.", "molecules": ["dichlorosilane"], "series": [{"what_changes": "the site's atoms", "here": "at two bonded surface atoms (bare Ge and bare Ge)"}, {"series": "dissociative adsorption, as the face changes (reaction: SiH₂Cl₂(g) → SiHCl₂* + H*; crystal: Si; cover of the other sites: H; site's atoms: Ge and Ge)", "what_changes": "the face"}, {"what_changes": "the reaction", "here": "SiH₂Cl₂(g) → SiHCl₂* + H*"}], "method": {"structures": "The slab has 5 atomic layers, and was built at the bulk's r²SCAN+rVV10 lattice constants. Its lowest layer is held, as is the underside's ending of H. The top's reconstruction and cover were chosen, and weren't tested against others. A learned potential (or in a few steps a rule) proposed the step's product, and r²SCAN+rVV10 in our DFT code relaxed it and the surface before the step. Lower forms may exist. The periodic cell is 11.53 by 10.87 Å at 90°, with about 10 Å of vacuum along z. For this record each method relaxed all but the 24 held atoms again, in that same cell, by our quasi-Newton optimiser on VASP's forces, to 0.015 eV/Å unless a doubt says otherwise.", "dft": "Plane-wave PAW DFT in VASP 6.6.1, with a cutoff of 520 eV, a 2×2 mesh of k-points shifted from Γ by 0.5 and 0.5 of a step, Gaussian smearing of 0.02 eV, a dipole correction, and no spin unless a note says so. A value is r²SCAN+rVV10's unless it names another method.", "vibrations": "Each method's force constants are from central differences of its forces, at ±0.03 Å, or ±0.015 Å for an H on C, N, O, F or another H. Only the atoms whose positions are listed move: the added and the reacting groups, some other groups whose bond to H the step stretches, shortens or turns, and some of the atoms that hold them. The others are held in place, and atoms that a translation of the slab relates share their constants.", "bands": "A band gathers nearby modes with one assignment, and gives their summed intensity and their mean wavenumber, weighted by the intensities of r²SCAN+rVV10's modes. Another method's modes, and those with every moving H replaced by D, are matched by overlap, and left out where that is poor. Modes under 300 cm⁻¹ aren't given, nor the slab's own, nor most that are dark because like groups move out of phase. A band's coupling is the kinetic energy that the held neighbours would have as free masses, as a share of its own. It's stated from 4%, where the band is less sure, and the band is left out from 8%, or from 30% for a ligand's own motion. Some that are given still lie among the slab's own phonons, and would mix with them.", "assignments": "Our code makes the assignments, by each bond's share of the potential energy and the bends' kinetic energies. Shares are rough for bends, and for bonds in a ring or a bridge, so a name with a share under half is unsure too. “On” lists a group's bonded neighbours, and a dash says nothing of a bond's order. Symmetric and antisymmetric compare a bridge's bonds to like atoms, and otherwise the like bonds of the atom that is named first. A force constant is the Cartesian one between the bond's two atoms, along the bond, and not a valence one.", "intensities": "An intensity is the usual double-harmonic one, per mole of cells, for only the named directions of the field. The normal one is from the slope of the whole cell's dipole, so it includes the slab's screening, and is that for a field in the vacuum. That slope is found from the forces in fields of ±0.1 V/Å. The in-plane one sums both directions, from PBEsol's Born charges by perturbation theory, with no dipole correction. These are rough on so few k-points, and what their sum misses zero by is taken off the slab's own heavy atoms. ", "anharmonicity": "“With anharmonicity” is an estimate for stretches of H, which takes each bond as a Morse oscillator whose exponent is from DFT's forces at ±0.06 Å, with one exponent for all of a carbon's H. It's rough for hydrogen-bonded groups."}, "known_errors": ["Against 31 measured bands of groups on semiconductors, r²SCAN+rVV10's wavenumbers (with anharmonicity for stretches of H, and otherwise harmonic) are a median 0.6% off, or 12 cm⁻¹, with 12 too high. 30 are within 6%, and the worst is 7% off. Of 23 differences of 20 cm⁻¹ or more between like bands, 23 have the right sign, and their median error is 30%. That passed our marks, which were a median of 2.5%, nine in ten within 6%, four signs in five, and differences to 50%.", "Intensities weren't checked on surfaces. In 21 measured bands of 8 small gases, r²SCAN+rVV10's are a median 18% off, and lie between 0.7 and 1.6 times the measured ones, which are themselves unsure by 10 to 20%.", "On 10 structures, letting one more shell of atoms move moved the bands above 1200 cm⁻¹ by a median of under 0.1% (at most 0.9%), and moved or split the lower ones by a median 0.7% (at most 7.4%). The former's intensities of over 10 km/mol changed by a median of under 1% (at most 87%).", "On 10 structures, a cutoff of 800 eV with finer grids (or on a metal a finer k-mesh and semicore shells) moved the bands above 1200 cm⁻¹ by a median 0.4% (at most 0.9%), and moved or split the lower ones by a median 0.2% (at most 2.1%). The former's intensities of over 10 km/mol changed by a median 3% (at most 25%).", "Wavenumbers are unscaled, and are for this one structure at rest, with its periodic images moving in phase. Overtones, Fermi resonances, line widths, temperature, other conformers and sites, and coupling to groups that are held are all left out."], "before_the_step": {"moving_atoms": "Si₂H₂", "modes_given": "6 of 12", "bands": [{"assignment": "Si–H stretch of SiH on three Si", "at": "Si1", "modes": 1, "harmonic_per_cm": {"r²SCAN+rVV10": 2143, "rev-vdW-DF2": 2065, "PBEsol": 2075}, "with_anharmonicity_per_cm": 2063, "harmonic_with_D_per_cm": 1541, "bond_Å": {"r²SCAN+rVV10": 1.496, "rev-vdW-DF2": 1.509, "PBEsol": 1.51}, "force_constant_eV_per_Å2": 15.7}, {"assignment": "Si–H stretch of SiH on Ge and two Si", "at": "Si4", "modes": 1, "harmonic_per_cm": {"r²SCAN+rVV10": 2129, "rev-vdW-DF2": 2049, "PBEsol": 2061}, "with_anharmonicity_per_cm": 2049, "harmonic_with_D_per_cm": 1531, "bond_Å": {"r²SCAN+rVV10": 1.497, "rev-vdW-DF2": 1.511, "PBEsol": 1.513}, "force_constant_eV_per_Å2": 15.6}, {"assignment": "bend of SiH on three Si", "at": "Si1", "share_percent": 75, "mixed_with": "bend of SiH on Ge and two Si (21%)", "modes": 1, "harmonic_per_cm": {"r²SCAN+rVV10": 638, "rev-vdW-DF2": 617, "PBEsol": 601}, "normal_intensity_km_per_mol": {"r²SCAN+rVV10": 0.0, "rev-vdW-DF2": 0.0, "PBEsol": 0.0}}, {"assignment": "bend of SiH on Ge and two Si", "at": "Si4", "share_percent": 60, "mixed_with": "bend of SiH on three Si (36%)", "modes": 3, "harmonic_per_cm": {"r²SCAN+rVV10": 629, "rev-vdW-DF2": 604, "PBEsol": 590}, "range_per_cm": [605, 652], "harmonic_with_D_per_cm": 471}], "agreement": "rev-vdW-DF2's wavenumbers lie a mean 3.7% below r²SCAN+rVV10's. PBEsol's wavenumbers lie a mean 4.6% below r²SCAN+rVV10's.", "positions_Å": "Si1 -0.03 1.38 13.62; Si4 1.92 2.67 13.63; H73 -0.05 0.50 14.83; H75 1.83 3.59 14.81"}, "after_the_step": {"moving_atoms": "Ge₂Si₃H₄Cl₂", "modes_given": "15 of 33", "bands": [{"assignment": "Si–H stretch of SiH on two Cl and Ge", "at": "Si83", "modes": 1, "harmonic_per_cm": {"r²SCAN+rVV10": 2248, "rev-vdW-DF2": 2170, "PBEsol": 2163}, "with_anharmonicity_per_cm": 2168, "harmonic_with_D_per_cm": 1618, "bond_Å": {"r²SCAN+rVV10": 1.474, "rev-vdW-DF2": 1.487, "PBEsol": 1.492}, "force_constant_eV_per_Å2": 17.7}, {"assignment": "Si–H stretch of SiH on three Si", "at": "Si1", "modes": 1, "harmonic_per_cm": {"r²SCAN+rVV10": 2168, "rev-vdW-DF2": 2091, "PBEsol": 2099}, "with_anharmonicity_per_cm": 2090, "harmonic_with_D_per_cm": 1559, "bond_Å": {"r²SCAN+rVV10": 1.492, "rev-vdW-DF2": 1.504, "PBEsol": 1.506}, "force_constant_eV_per_Å2": 16.1}, {"assignment": "Si–H stretch of SiH on Ge and two Si", "at": "Si4", "modes": 1, "harmonic_per_cm": {"r²SCAN+rVV10": 2161, "rev-vdW-DF2": 2084, "PBEsol": 2096}, "with_anharmonicity_per_cm": 2082, "harmonic_with_D_per_cm": 1554, "bond_Å": {"r²SCAN+rVV10": 1.492, "rev-vdW-DF2": 1.505, "PBEsol": 1.506}, "force_constant_eV_per_Å2": 16.1}, {"assignment": "Ge–H stretch of GeH on Ge and two Si", "at": "Ge5", "modes": 1, "harmonic_per_cm": {"r²SCAN+rVV10": 2072, "rev-vdW-DF2": 1986, "PBEsol": 2014}, "with_anharmonicity_per_cm": 1992, "harmonic_with_D_per_cm": 1475, "normal_intensity_km_per_mol": {"r²SCAN+rVV10": 9.9, "rev-vdW-DF2": 8.6, "PBEsol": 7.3}, "in_plane_intensity_km_per_mol": {"PBEsol": 110}, "bond_Å": {"r²SCAN+rVV10": 1.539, "rev-vdW-DF2": 1.553, "PBEsol": 1.546}, "force_constant_eV_per_Å2": 15.0}, {"assignment": "bend of SiH on two Cl and Ge", "at": "Si83", "modes": 1, "harmonic_per_cm": {"r²SCAN+rVV10": 795, "rev-vdW-DF2": 753, "PBEsol": 733}, "harmonic_with_D_per_cm": 586, "normal_intensity_km_per_mol": {"r²SCAN+rVV10": 0.0, "rev-vdW-DF2": 0.2, "PBEsol": 0.0}}, {"assignment": "bend of SiH on two Cl and Ge", "at": "Si83", "modes": 1, "harmonic_per_cm": {"r²SCAN+rVV10": 746, "rev-vdW-DF2": 716, "PBEsol": 699}, "harmonic_with_D_per_cm": 559}, {"assignment": "bend of SiH on three Si", "at": "Si1", "share_percent": 63, "mixed_with": "bend of SiH on Ge and two Si (34%)", "modes": 2, "harmonic_per_cm": {"r²SCAN+rVV10": 637, "rev-vdW-DF2": 614, "PBEsol": 595}, "range_per_cm": [616, 650], "harmonic_with_D_per_cm": 477, "normal_intensity_km_per_mol": {"r²SCAN+rVV10": 0.9, "rev-vdW-DF2": 0.4, "PBEsol": 1.3}}, {"assignment": "bend of SiH on Ge and two Si", "at": "Si4", "share_percent": 65, "mixed_with": "bend of SiH on three Si (30%)", "modes": 2, "harmonic_per_cm": {"r²SCAN+rVV10": 629, "rev-vdW-DF2": 606, "PBEsol": 587}, "range_per_cm": [627, 638]}, {"assignment": "bend of GeH on Ge and two Si", "at": "Ge5", "modes": 2, "harmonic_per_cm": {"r²SCAN+rVV10": 582, "rev-vdW-DF2": 557, "PBEsol": 549}, "range_per_cm": [579, 588], "harmonic_with_D_per_cm": 416, "normal_intensity_km_per_mol": {"r²SCAN+rVV10": 0.8, "rev-vdW-DF2": 0.9, "PBEsol": 0.4}}, {"assignment": "antisymmetric Si–Cl stretch of Cl on Si", "at": "Cl84 Cl85", "modes": 1, "harmonic_per_cm": {"r²SCAN+rVV10": 557, "rev-vdW-DF2": 531, "PBEsol": 546}, "harmonic_with_D_per_cm": 542, "normal_intensity_km_per_mol": {"r²SCAN+rVV10": 0.0, "rev-vdW-DF2": 0.0, "PBEsol": 0.1}, "bond_Å": {"r²SCAN+rVV10": 2.055, "rev-vdW-DF2": 2.074, "PBEsol": 2.062}, "force_constant_eV_per_Å2": 14.4}, {"assignment": "symmetric Si–Cl stretch of Cl on Si", "at": "Cl84 Cl85", "modes": 1, "harmonic_per_cm": {"r²SCAN+rVV10": 517, "rev-vdW-DF2": 494, "PBEsol": 507}, "harmonic_with_D_per_cm": 508, "in_plane_intensity_km_per_mol": {"PBEsol": 1.4}, "bond_Å": {"r²SCAN+rVV10": 2.055, "rev-vdW-DF2": 2.074, "PBEsol": 2.062}, "force_constant_eV_per_Å2": 14.4}, {"assignment": "Ge–Si stretch of SiH on two Cl and Ge", "at": "Si83", "share_percent": 67, "modes": 1, "harmonic_per_cm": {"r²SCAN+rVV10": 331, "rev-vdW-DF2": 316, "PBEsol": 322}, "harmonic_with_D_per_cm": 319, "normal_intensity_km_per_mol": {"r²SCAN+rVV10": 0.1, "rev-vdW-DF2": 0.1, "PBEsol": 0.1}, "in_plane_intensity_km_per_mol": {"PBEsol": 1.5}, "bond_Å": {"r²SCAN+rVV10": 2.399, "rev-vdW-DF2": 2.415, "PBEsol": 2.4}, "force_constant_eV_per_Å2": 7.9}], "agreement": "rev-vdW-DF2's wavenumbers lie a mean 4.1% below r²SCAN+rVV10's, and it agrees on the order of 22 of 22 pairs of bands 20 to 200 cm⁻¹ apart. PBEsol's wavenumbers lie a mean 4.4% below r²SCAN+rVV10's, and it agrees on the order of 22 of 22 pairs of bands 20 to 200 cm⁻¹ apart.", "positions_Å": "Si1 -0.01 1.37 13.61; Ge2 3.82 1.35 13.71; Si4 1.88 2.74 13.64; Ge5 5.81 2.73 13.66; H73 -0.03 0.48 14.82; H75 1.87 3.62 14.84; Si83 3.82 0.29 15.86; Cl84 5.51 0.87 16.89; Cl85 2.19 0.96 16.92; H86 5.82 3.64 14.90; H87 3.79 -1.18 15.92"}, "difference_spectrum": {"about": "r²SCAN+rVV10's harmonic spectrum of the moving groups alone, after the step less before, for a field along the normal, with Gaussian lines 20 cm⁻¹ wide at half height. These are its largest peaks above 950 cm⁻¹ that come from the bands given, each as the km/mol of one line of the same height. A band that only shifts makes a loss beside a gain, though one of the two can be too low or too weak to be listed. Gases aren't included. Nor are any groups that were held, whose intensities can change by as much or more, as an adsorbate screens or turns them.", "peaks": [{"per_cm": 2167, "mostly": "Si–H stretch of SiH on three Si"}, {"per_cm": 2140, "mostly": "Si–H stretch of SiH on three Si"}, {"per_cm": 2072, "gain": 9.9, "mostly": "Ge–H stretch of GeH on Ge and two Si"}], "held_groups": "By PBEsol's forces in fields of ±0.1 V/Å, and with each bond as a local mode, the held bonds' stretches' summed normal intensity goes from 57 to 42 km/mol for 8 Si–H."}, "run_times": ["r²SCAN+rVV10 relaxation in VASP, after a rough warm-up in PBEsol, 2 runs (82 to 87 atoms): 776 to 913 s each on 32 vCPUs (AMD EPYC, Intel Xeon).", "r²SCAN+rVV10 force constants and dipole derivatives by finite differences in VASP, after a rough warm-up in PBEsol, 4 runs (82 to 87 atoms): 3,184 to 5,528 s each on 32 vCPUs (AMD EPYC, Intel Xeon).", "r²SCAN+rVV10 forces in two fields along the normal in VASP, after a rough warm-up in PBEsol, 2 runs (82 to 87 atoms): 462 to 785 s each on 32 vCPUs (AMD EPYC, Intel Xeon).", "rev-vdW-DF2 relaxation in VASP, after a rough warm-up in PBEsol, 2 runs (82 to 87 atoms): 658 to 807 s each on 16 vCPUs (AMD EPYC).", "rev-vdW-DF2 force constants and dipole derivatives by finite differences in VASP, after a rough warm-up in PBEsol, 3 runs (82 to 87 atoms): 3,679 to 5,447 s each on 16 vCPUs (AMD EPYC, Intel Xeon).", "rev-vdW-DF2 forces in two fields along the normal in VASP, after a rough warm-up in PBEsol, 2 runs (82 to 87 atoms): 529 to 573 s each on 16 vCPUs (AMD EPYC, Intel Xeon).", "PBEsol relaxation in VASP, after a rough warm-up in PBEsol, 2 runs (82 to 87 atoms): 452 to 505 s each on 16 vCPUs (AMD EPYC, Intel Xeon).", "PBEsol force constants and dipole derivatives by finite differences in VASP, after a rough warm-up in PBEsol, 3 runs (82 to 87 atoms): 2,296 to 5,710 s each on 16 vCPUs (AMD EPYC, Intel Xeon).", "PBEsol Born charges by perturbation theory in VASP, after a rough warm-up in PBEsol, 2 runs (82 to 87 atoms): 1,605 to 1,851 s each on 16 vCPUs (AMD EPYC, Intel Xeon).", "PBEsol forces in two fields along the normal in VASP, after a rough warm-up in PBEsol, 2 runs (82 to 87 atoms): 333 to 346 s each on 16 vCPUs (AMD EPYC)."]}